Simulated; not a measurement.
{"formula": "NiSiAsP2", "space_group": "Cm", "property": "electric field gradients and quadrupole couplings", "method": {"name": "r²SCAN", "program": "our DFT code", "known_error": "In our tests on 74 crystals, 83 quadrupole couplings of various elements lay typically 10% from the measured ones, and within 25% four times in five, though small ones can be far off."}, "notes": ["The gradients are for atoms at rest. Vzz is the tensor's principal value of largest size. A coupling is the size of eQVzz/h, for the isotope's tabulated quadrupole moment Q (Stone, IAEA, INDC(NDS)-0833, 2021). A site's number counts its element's sites in the structure's order.", "The gradient at Ni is less sure than the known error says. In our repeats of gradients over 0.3 × 10²¹ V/m² that passed our other checks, our DFT code's and VASP's sizes differed by over a quarter at 17 of 48 sites of Ni and 12 of 44 of Ir, against 4% of all others."], "caution": "Some of these results are doubtful; see the notes after them.", "structure": {"cell": {"a": 10.046, "b": 3.607, "c": 4.818, "beta": 110.78}, "sites": [["Ni", "2a", 0, 0, 0], ["Si", "2a", 0.2309, 0, 0.3187], ["As", "2a", 0.5714, 0, 0.7507], ["P", "2a", 0.4411, 0, 0.2344], ["P", "2a", 0.7823, 0, 0.6412]], "relaxed_in": "r²SCAN", "starting_structure": "a calculated one from the Alexandria database"}, "values": {"sites": {"Ni": {"Vzz_1e21_V_per_m2": 2.71, "asymmetry": 0.55, "isotope": "61Ni", "quadrupole_coupling_size_MHz": 10.6, "highest_NQR_line_MHz": 5.58}, "Si": {"Vzz_1e21_V_per_m2": -3.65, "asymmetry": 0.07}, "As": {"Vzz_1e21_V_per_m2": -12.5, "asymmetry": 0.64, "Vzz_axis": "along b", "isotope": "75As", "quadrupole_coupling_size_MHz": 93.8, "highest_NQR_line_MHz": 50.0}, "P1": {"Vzz_1e21_V_per_m2": 5.03, "asymmetry": 0.6}, "P2": {"Vzz_1e21_V_per_m2": 4.3, "asymmetry": 0.45}}}, "ground_state": {"method": "r²SCAN", "program": "our DFT code", "energy_above_hull_meV_per_atom": 74, "magnetic_order": "none"}, "notes_on_the_results": {"notes": ["By Löwdin's projections, As's p orbital along the axis of Vzz holds 1.29 electrons, and the two across it 1.02 each on average. These counts move charge from anions to cations, so they compare only between sites with like neighbours, and to about 0.03 electron. In our tests such counts followed large changes of a gradient, but not always those of about 10%.", "At Ni, Si, P1 and P2, a coarser mesh of k-points may change the gradient by up to a quarter, or by 0.04 × 10²¹ V/m² where it is small."]}, "run_times": {"this_property": ["Our DFT code, r²SCAN single point with electric field gradients, 2 runs (5 atoms): 17 s (2,340 k-points) and 37 s (5,376 k-points) on 16 vCPUs (AMD EPYC).", "Our DFT code, r²SCAN single point (5 atoms, 1,176 k-points): 33 s on 4 vCPUs (AMD EPYC).", "Together these used 17 vCPU-minutes."]}}